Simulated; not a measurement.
{"formula": "Re", "space_group": "P6_3/mmc", "property": "the thermal expansion, the Grüneisen parameter, and the volume and bulk modulus when warm", "method": {"name": "quasi-harmonic phonons, starting from the crystal as relaxed in r²SCAN", "program": "The DFT code; the learned potential PET-OMAD; the learned potential PET-MAD; the learned potential PET-OMat", "settings": {"functional": "PBEsol", "axes": false}, "run_in": "PBEsol", "by_quantity": ["bulk modulus: PBEsol, Reuss's bound at 300 K, on the crystal relaxed again in that", "Grüneisen parameter: PBEsol, quasi-harmonic to first order, at 300 K, on the crystal relaxed again in that", "heat capacity: PBEsol, quasi-harmonic to first order, at constant pressure, with the electrons' part, if any, at 300 K, on the crystal relaxed again in that", "linear thermal expansion: PBEsol, quasi-harmonic to first order, at 300 K, on the crystal relaxed again in that; a mean over directions", "mean linear thermal expansion: PBEsol, quasi-harmonic to first order, on the crystal relaxed again in that; a mean over directions"], "in_general": "Phonons at a few wavevectors are calculated with the crystal pulled and pushed, after relaxing it in the chosen functional. Grüneisen's relation gives the expansion, at the volume of 0 K. Further anharmonicity and magnetic disorder are left out. For 50 simple crystals at 300 K, PBEsol and r²SCAN were typically 5–10% off measurement, and one time in ten a quarter off (Adachi, 2009; Corruccini and Gniewek, 1961; others). The DFT code gives the forces and stresses. Our own scripts take the compliance and the phonons by finite differences, and sum over the modes. Learned potentials, on structures that they relaxed, usually guide the choice of wavevectors and swelling.", "caveats": ["Learned potentials only chose its wavevectors and screened its stability.", "This first-order formula was chosen here over the full quasi-harmonic one because it matched measured expansions better, and this crystal may have been among those compared."]}, "structure": {"cell": {"a": 2.758, "c": 4.462}, "sites": [["Re", "2c", "1/3", "2/3", 0.25]], "relaxed_in": "r²SCAN", "starting_structure": "a measured one from the Crystallography Open Database"}, "values": {"mean_linear_thermal_expansion_at_300_K_by_PBEsol_in_10⁻⁶/K": 5.6, "mean_linear_thermal_expansion_from_300_to_1000_K_by_PBEsol_in_10⁻⁶/K": 5.8, "mean_Grüneisen_parameter_at_300_K_by_PBEsol": 2.32, "thermal_pressure_coefficient_at_300_K_by_PBEsol_in_MPa/K": 6.49, "Reuss_bulk_modulus_at_300_K_by_PBEsol_in_GPa": "382.9 (and 390.8 at 0 K without vibrations)", "heat_capacity_at_constant_pressure_at_300_K_by_PBEsol_in_J/(K·mol_of_atoms)": 24.8, "volume_at_300_K_with_vibrations_by_PBEsol_in_Å³_per_atom": "14.63 (and 14.55 without them)", "mean_linear_thermal_expansion_at_300_K_in_the_full_quasi-harmonic_approximation_by_PBEsol_in_10⁻⁶/K": 5.8, "share_of_the_positive_part_of_the_expansion_at_300_K_that_modes_with_a_negative_Grüneisen_parameter_cancel_by_PBEsol_in_%": 0}, "notes_on_the_results": {"notes": ["Thermal expansion, quasi-harmonic to first order, in the DFT code with PBEsol, after relaxing the crystal again in that method, to 14.55 Å³ per atom. The phonons are frozen waves at 4 special wavevectors, in supercells of up to 8 atoms, with the crystal pulled and pushed by up to 0.8%. The wavevectors were chosen by the learned potentials PET-OMAD and PET-MAD, which give 5.2 and 7.2 × 10⁻⁶/K for the mean coefficient, on structures that the potentials relaxed and DFT didn't. In our tests such a set typically missed a denser one's mean coefficient by 1%, and one time in ten by 4%.", "At 300 K the mean linear coefficient is 5.6 × 10⁻⁶/K. The mean coefficient is 4.0 at 100 K, 5.3 at 200 K, 5.7 at 400 K, 5.8 at 500 K, 5.9 at 700 K, 5.9 at 1000 K and 6.0 at 1300 K, and averages 5.8 from 300 to 1000 K. The modes and the stiffness are kept as at 0 K, so a real crystal's coefficient usually rises further when hot.", "At 300 K the coefficient is the mean Grüneisen parameter, 2.32, times the heat capacity, 2.79 J/(K cm³), over three times the bulk modulus, 388.2 GPa by Reuss's bound, all at the volume that zero-point motion gives at 0 K. The first two multiply to the thermal pressure coefficient, by which the pressure rises at fixed volume: 6.49 MPa/K. The full quasi-harmonic approximation, which lets the crystal soften as it swells and here, as a simplification, takes each frequency as a straight line in the strain, gives 5.8 × 10⁻⁶/K, which is no surer.", "The lowest third of the modes, at 103 cm⁻¹ on average, have a Grüneisen parameter of 1.98, and add 1.6 × 10⁻⁶/K to the mean coefficient. For the middle third (139 cm⁻¹) those are 2.56 and 2.0, and for the highest (183 cm⁻¹) 2.53 and 1.9. In our test, a finer set of wavevectors typically moved such a parameter by under 0.1, but by up to 0.4, and a frequency by up to 6%. The electrons add 0.1 × 10⁻⁶/K to the mean coefficient. No mode at these wavevectors has a negative Grüneisen parameter.", "Zero-point motion changes the static crystal's volume by +0.18%, and warming to 300 K by a further +0.36%, which makes 14.63 Å³ per atom. That takes the bulk modulus from the static crystal's 390.8 GPa to 382.9. The heat capacity at 300 K is 24.5 J/(K·mol of atoms) at constant volume, and 24.8 at constant pressure. Of each, 0.6 is the electrons'.", "The calculated modes' frequencies follow, in cm⁻¹ at the volume of 0 K, with each one's Grüneisen parameter under an even pressure in brackets. At q = (0, 0, 1/4), which stands for 6.2% of the zone: 2 × 50 (1.53), 102 (1.86), 2 × 109 (1.67), 175 (3.17). At q = (1/4, 0, 1/4), which stands for 37.5% of the zone: 96 (1.80), 99 (1.91), 116 (2.23), 153 (2.40), 167 (2.18), 171 (2.93). At q = (1/2, 0, 1/4), which stands for 18.8% of the zone: 117 (2.21), 122 (3.13), 125 (1.90), 147 (2.55), 199 (2.52), 202 (2.65). At q = (1/4, 1/4, 1/4), which stands for 37.5% of the zone: 110 (2.13), 132 (2.26), 141 (2.68), 146 (2.90), 189 (2.55), 194 (2.33). Here q is in the reciprocal axes of the conventional cell.", "In DFT the crystal is stable at the wavevectors that were calculated, near the volume that zero-point motion gives it, and hasn't been tested elsewhere. The electrons are smeared by 0.25 eV, which can hide an instability that comes from states near the Fermi level. The crystal is stable throughout the zone in the learned potentials PET-OMAD, PET-MAD and PET-OMat, on structures that the potentials relaxed and DFT didn't. Left out are defects, melting and other changes of phase, and any anharmonicity beyond the modes' shift with strain."], "on_the_method": {"caveats": ["The wavevectors were chosen by the learned potentials PET-OMAD and PET-MAD, which give 5.2 and 7.2 × 10⁻⁶/K for the mean coefficient, on structures that the potentials relaxed and DFT didn't. In our tests such a set typically missed a denser one's mean coefficient by 1%, and one time in ten by 4%.", "For the middle third (139 cm⁻¹) those are 2.56 and 2.0, and for the highest (183 cm⁻¹) 2.53 and 1.9. In our test, a finer set of wavevectors typically moved such a parameter by under 0.1, but by up to 0.4, and a frequency by up to 6%."]}}, "run_times": {"this_calculation": ["PBEsol single point, 21 runs: from 1 s (2 atoms, 320 k-points) to 27 s (8 atoms, 252 k-points) on 4 vCPUs, summing to 4.6 min.", "PBEsol relaxation, 2 runs (2 atoms): 9 s (3,564 k-points, 5 steps) and 13 s (8,640 k-points, 4 steps) on 4 vCPUs (AMD EPYC).", "The learned potential PET-OMAD, relaxation, and quasi-harmonic phonons in supercells (2-atom unit cell): 16 s on 4 vCPUs (AMD EPYC).", "The learned potential PET-MAD, relaxation, and quasi-harmonic phonons in supercells (2-atom unit cell): 23 s on 4 vCPUs (AMD EPYC).", "The learned potential PET-OMat, relaxation, and quasi-harmonic phonons in supercells (2-atom unit cell): 15 s on 4 vCPUs (AMD EPYC).", "Together these used 23 vCPU-minutes."]}}